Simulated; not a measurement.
{"formula": "As2Te2S", "space_group": "P-1", "property": "electric field gradients and quadrupole couplings", "method": {"name": "r²SCAN+rVV10", "program": "dft", "known_error": "In our tests on 74 crystals, 83 quadrupole couplings of various elements lay typically 10% from the measured ones, and within 25% four times in five, though small ones can be far off."}, "notes": ["The gradients are for atoms at rest. Vzz is the tensor's principal value of largest size. A coupling is the size of eQVzz/h, for the isotope's tabulated quadrupole moment Q (Stone, IAEA, INDC(NDS)-0833, 2021). A site's number counts its element's sites in the structure's order.", "Spin–orbit coupling is left out, which can move the gradients at and beside Te. In our tests it moved some heavy elements' by next to nothing, and Bi's in Bi₂Se₃ by over half."], "caution": "The crystal's structure or ground state is in some doubt; see the notes after the results.", "values": {"sites": {"As1": {"Vzz_1e21_V_per_m2": -12.8, "asymmetry": 0.63, "Vzz_axis": "at 69° to its shortest bond (to S)", "isotope": "75As", "quadrupole_coupling_size_MHz": 96.3, "highest_NQR_line_MHz": 51.2}, "As2": {"Vzz_1e21_V_per_m2": -11.0, "asymmetry": 0.46, "Vzz_axis": "at 58° to its shortest bond (to S)", "isotope": "75As", "quadrupole_coupling_size_MHz": 82.8, "highest_NQR_line_MHz": 42.9}, "Te1": {"Vzz_1e21_V_per_m2": -59.4, "asymmetry": 0.37}, "Te2": {"Vzz_1e21_V_per_m2": -68.6, "asymmetry": 0.34}, "S": {"Vzz_1e21_V_per_m2": -18.6, "asymmetry": 0.58, "isotope": "33S", "quadrupole_coupling_size_MHz": 31.2, "highest_NQR_line_MHz": 16.5}}}, "structure": {"cell": {"a": 6.094, "b": 6.685, "c": 7.64, "alpha": 80.08, "beta": 79.14, "gamma": 77.26}, "sites": [["As", "2i", 0.0673, 0.2429, 0.2349], ["As", "2i", 0.3547, 0.7342, 0.1245], ["Te", "2i", 0.2194, 0.2193, 0.8892], ["Te", "2i", 0.399, 0.3708, 0.3314], ["S", "2i", 0.2, 0.9068, 0.361]], "relaxed_in": "r²SCAN+rVV10", "starting_structure": "a calculated one from the Alexandria database"}, "ground_state": {"method": "r²SCAN+rVV10", "program": "dft", "energy_above_hull_meV_per_atom": 59, "magnetic_order": "none"}, "notes_on_the_results": {"notes": ["By Löwdin's projections, As1's p orbital along the axis of Vzz holds 1.15 electrons, and the two across it 0.91 each on average; As2's p orbital along the axis of Vzz holds 1.12 electrons, and the two across it 0.93 each on average. These counts move charge from anions to cations, so they compare only between sites with like neighbours, and to about 0.03 electron. In our tests such counts followed large changes of a gradient, but not always those of about 10%.", "The remaining notes are on the crystal's structure and ground state.", "The crystal's relaxation moved far from the starting structure.", "Another structure of this formula, one built by analogy with a form of Bi₂Te₂S, in space group R-3m, whose strongest bonds, judged by their lengths, form layers, lies 28 meV per atom below the crystal.", "In r²SCAN+rVV10, a gap as narrow as this crystal's is often half the real one, or less."]}, "run_times": {"this_property": ["r²SCAN+rVV10 single point with electric field gradients (10 atoms, 144 k-points): 13 s on 16 vCPUs (AMD EPYC).", "r²SCAN+rVV10 single point (10 atoms, 144 k-points): 18 s on 16 vCPUs (AMD EPYC).", "Together these used 8.3 vCPU-minutes."]}}